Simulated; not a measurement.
{"formula": "Ta2Nb2C3", "space_group": "C2/m", "property": "plasma frequency and Fermi velocity", "method": {"name": "r²SCAN", "program": "The DFT code and BoltzTraP2 26.3.1", "known_error": "In our tests on 28 metals, its plasma frequencies missed the measured ones by 13% in the median and were mostly too high, most of all in the magnets Fe and FeSn, at 1.7 and 2.6 times the measured."}, "notes": ["BoltzTraP2 interpolated the bands from 704 irreducible k-points. The sums over the Fermi surface are at 300 K, without spin–orbit coupling. The plasma frequency is Drude's, unscreened. All electrons are taken to have one mean free path λ, which isn't calculated. Correlations that make electrons heavier are left out."], "structure": {"cell": {"a": 10.385, "b": 3.136, "c": 5.44, "beta": 100.01}, "sites": [["Ta", "4i", 0.3739, 0, 0.1174], ["Nb", "4i", 0.1302, 0, 0.372], ["C", "2a", 0, 0, 0], ["C", "4i", 0.2521, 0, 0.7546]], "relaxed_in": "r²SCAN", "starting_structure": "a calculated one from the Alexandria database"}, "values": {"plasma_frequency_eV": 4.23, "rms_fermi_velocity_1e5_m_per_s": 4.87, "resistivity_times_mean_free_path_1e-16_ohm_m2": 14.2, "lowest_plasma_frequency_eV": 4.0, "highest_plasma_frequency_eV": 4.48, "resistivity_times_mean_free_path_along_best_axis_1e-16_ohm_m2": 13.6, "resistivity_times_mean_free_path_along_worst_axis_1e-16_ohm_m2": 15.6}, "ground_state": {"method": "r²SCAN", "program": "dft", "energy_above_hull_meV_per_atom": 8, "magnetic_order": "none"}, "notes_on_the_results": {"notes": ["The plasma frequency is 4.48 eV along b, 4.19 at 7° from c and 4.00 at 7° from the normal to the bc plane, with a root mean square of 4.23.", "The resistivity times λ is 13.6 × 10⁻¹⁶ Ω m² along b, 13.6 at 30° from c and 15.6 at 30° from the normal to the bc plane, with a harmonic mean of 14.2."]}, "run_times": {"this_property": ["r²SCAN single point with band energies, 3 runs (7 atoms, 600 k-points): from 10 s (bands at 320 k-points) to 11 s (bands at 704 k-points) on 16 vCPUs (AMD EPYC), summing to 32 s.", "BoltzTraP2, band interpolation and Boltzmann transport, 2 runs (7 atoms, 3 bands): 5 s (257 irreducible k-points) and 5 s (704 irreducible k-points) on 4 vCPUs (AMD EPYC).", "Together these used 9.2 vCPU-minutes."]}}